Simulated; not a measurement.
{"formula": "GdFe3(BO3)4", "space_group": "R32", "property": "the elastic constants, and the bulk, shear and Young's moduli", "method": {"name": "small strains, starting from the crystal as relaxed in PBEsol", "program": "our DFT code", "run_in": "PBEsol", "as_run": ["Our DFT code strained the relaxed crystal, in PBEsol."], "by_quantity": ["bulk modulus: PBEsol, Hill's mean"], "in_general": "The cell is strained slightly along each independent direction, its atoms are relaxed, and the elastic constants are read from the stresses, in the ground state's own method and magnetic order. The moduli are Hill's means for a dense polycrystal at 0 K. They say how a perfect crystal gives at first, and nothing of when it yields or breaks. Our DFT code, VASP or ABINIT gives the forces and stresses, and our own scripts fit the constants to them. Outside our DFT code they also relax the atoms, and they correct VASP's stress for its cutoff."}, "notes": ["Our DFT code strained the relaxed crystal, in PBEsol."], "caution": "Some of these results are doubtful; see the notes after them.", "structure": {"cell": {"a": 9.556, "c": 7.546}, "sites": [["Gd", "3a", 0, 0, 0], ["Fe", "9d", 0.5488, 0, 0], ["B", "3b", 0, 0, 0.5], ["B", "9e", 0.4491, 0, 0.5], ["O", "9e", 0.5933, 0, 0.5], ["O", "9e", 0.8555, 0, 0.5], ["O", "18f", 0.0242, 0.2107, 0.1825]], "relaxed_in": "PBEsol", "starting_structure": "a measured one from the Crystallography Open Database"}, "values": {"bulk_modulus_in_GPa": 169, "shear_modulus_in_GPa": 47, "Young's_modulus_in_GPa": 130}, "notes_on_the_results": {"notes": ["Elastic constants in GPa (atoms relaxed under strains of about 1%, x along a and y in the plane of a and b): C₁₁ = 304, C₁₂ = 185, C₁₃ = 106, C₃₃ = 197, C₄₄ = 40.7, C₁₄ = 25.4.", "A polycrystal, by Hill's mean: bulk modulus 169 GPa, shear modulus 47.4 GPa, Young's modulus 130 GPa, Poisson's ratio 0.37. The crystal is so anisotropic that the mean is only a rough guide, since Reuss's and Voigt's bounds put the shear modulus between 39.4 and 55.5 GPa."]}, "run_times": {"this_calculation": ["Our DFT code, PBEsol relaxation in a fixed cell for the elastic constants, 5 runs (40 atoms, 175 k-points, spin-polarised): from 76 s (4 steps) to 5.0 min (5 steps) on 16 vCPUs, summing to 14 min.", "Our DFT code, PBEsol single point for the elastic constants (40 atoms, 175 k-points, spin-polarised): 36 s on 16 vCPUs (Intel Xeon).", "Together these used 3.8 vCPU-hours."]}}